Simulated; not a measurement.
{"formula": "Rb2LiRh3F12", "space_group": "R-3m", "property": "band gap", "method": {"name": "HSE06, without phonons or spin–orbit coupling, but for the values that name the coupling", "program": "dft", "known_error": "In our tests on 13 compounds of Ru, Rh or Os without moments, to which it gave under 2.3 eV, HSE06's gap was always wider than the measured one, by 0.35 eV on average."}, "notes": ["If this gap lies between the filled and the empty d levels of Rh, excitations within that shell can absorb light far below it.", "The change that spin–orbit coupling makes to the gap is from HSE06 made self-consistent with it.", "Coordinates of k are in the reciprocal axes of the conventional cell."], "structure": {"cell": {"a": 7.197, "c": 18.016}, "sites": [["Rb", "6c", 0, 0, 0.3606], ["Li", "3a", 0, 0, 0], ["Rh", "9d", 0.5, 0, 0.5], ["F", "18h", 0.1352, 0.8648, 0.9398], ["F", "18h", 0.1377, 0.8623, 0.1937]], "relaxed_in": "r²SCAN", "starting_structure": "a calculated one from the Alexandria database"}, "values": {"band_gap_eV": 3.58, "gap_type": "direct", "valence_top_at": "zone-boundary point k = (0, 0, 1.5)", "conduction_bottom_at": "zone-boundary point k = (0, 0, 1.5)", "least_direct_gap_eV": 3.58, "band_gap_with_spin_orbit_eV": 3.42, "least_direct_gap_with_spin_orbit_eV": 3.42}, "ground_state": {"method": "r²SCAN", "program": "dft", "energy_above_hull_meV_per_atom": 17, "band_gap_eV": 1.72, "magnetic_order": "none"}, "run_times": {"this_property": ["HSE06 single point with band energies (18 atoms, 50 k-points, bands at 2 k-points): 43 s on 16 vCPUs (Intel Xeon).", "r²SCAN+SOC single point with band energies (18 atoms, 3×3×3 k-mesh, with a search for the band edges over many further k-points): 11 s on 16 vCPUs (Intel Xeon).", "HSE06+SOC single point (18 atoms, 50 k-points): 4.1 min on 16 vCPUs (Intel Xeon).", "Together these used 80 vCPU-minutes."]}}